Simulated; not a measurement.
{"formula": "CdIn2Te4", "space_group": "I-4", "property": "relaxed structure and ground state", "method": {"name": "revPBE+D3", "program": "dft", "in_general": "The crystal is relaxed with density functional theory in a plane-wave PAW code, using revPBE+D3, with spin. That is revPBE, a GGA functional, with the D3(BJ) correction for dispersion forces. DFT starts from a learned potential's guess (PET-MAD or PET-OMat) where that lies near the starting structure, and from the starting structure too where the guess goes far. A few collinear magnetic orders are tried wherever a moment survives, and the relaxation keeps the starting symmetry unless such an order lowers it. All this is at 0 K, for perfectly ordered crystals, without zero-point energy, spin–orbit coupling or a Hubbard U.", "caveats": ["Spin–orbit coupling, which is left out, may narrow this gap. In our tests on 257 tellurides, pooled over methods from PBE and r²SCAN to hybrids and G₀W₀, it took 0.2 eV off the gap in the median, and up to 0.6."]}, "values": {"volume_Å3_per_atom": 34.0, "density_g_per_cm3": 5.95, "formation_energy_eV_per_atom": -0.278, "band_gap_eV": 0.89, "least_direct_gap_eV": 0.89, "magnetic_order": "none"}, "structure": {"cell": {"a": 6.201, "c": 12.378}, "sites": [["Cd", "2a", 0, 0, 0], ["In", "2b", 0, 0, 0.5], ["In", "2c", 0, 0.5, 0.25], ["Te", "8g", 0.2153, 0.2815, 0.6409]], "relaxed_in": "revPBE+D3", "starting_structure": "a measured one from the Crystallography Open Database", "before_relaxation": {"space_group": "I-4", "cell": {"a": 6.205, "c": 12.401}, "sites": [["Cd", "2a", 0, 0, 0], ["In", "2b", 0, 0, 0.5], ["In", "2c", 0, 0.5, 0.25], ["Te", "8g", 0.24, 0.26, 0.63]]}}, "measured": ["Measured at an unlisted temperature: a = 6.205 Å and c = 12.401 Å (Hahn et al., Zeitschrift für anorganische und allgemeine Chemie 279, 241, 1955; COD 1537379). The relaxed volume is 0.3% smaller. In the measured cell, the relaxed fractional coordinates put every atom within 0.25 Å of its measured place."], "notes_on_the_results": {"notes": ["Relaxed CdIn₂Te₄: space group I-4, 7 atoms in the primitive cell, 34.00 Å³ per atom, 5.95 g/cm³", "Neighbours: Cd has 4 Te at 2.83 Å [CdTe₄ tetrahedron, angles 104 to 112°]. In1 has 4 Te at 2.81 Å [InTe₄ tetrahedron, angles 103 to 113°]. In2 has 4 Te at 2.83 Å [InTe₄ tetrahedron, angles 103 to 123°]. Te has 2 In at 2.81 and 2.83 Å and 1 Cd at 2.83 Å.", "Formation energy: −0.278 eV per atom, from hcp Cd (space group P6_3/mmc), fcc In (space group Fm-3m, not its usual form) and trigonal Te (space group P3_121).", "Magnetism: no moments survive from a start with parallel spins.", "Band gap (revPBE+D3): 0.89 eV, direct, at Γ. Spin–orbit coupling, which is left out, may narrow this gap. In our tests on 257 tellurides, pooled over methods from PBE and r²SCAN to hybrids and G₀W₀, it took 0.2 eV off the gap in the median, and up to 0.6."]}, "run_times": {"this_calculation": ["revPBE+D3 single point, 3 runs (7 atoms): from 9 s (36 k-points, spin-polarised) to 13 s (6×6×6 k-mesh) on 4 vCPUs (Intel Xeon), summing to 32 s.", "revPBE+D3 relaxation, 2 runs (7 atoms): 13 s (36 k-points, 6 steps) and 16 s (75 k-points, 5 steps) on 4 vCPUs (Intel Xeon).", "revPBE+D3 single point with band energies, 4 runs (7 atoms, 5×5×5 k-mesh): from 8 s (bands at 15 k-points) to 21 s (bands at 80 k-points) on 4 vCPUs (Intel Xeon), summing to 49 s.", "s-dftd3, D3 dispersion energies at several volumes (7 atoms): 1 s on 4 vCPUs (AMD EPYC).", "Together these used 7.4 vCPU-minutes."]}}